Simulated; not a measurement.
{"formula": "LaRhIn5", "space_group": "P4/mmm", "property": "surface energy and work function", "of": {"face": "(1 0 1)", "termination": "half a plane of La, with In at 0.77 Å beneath it as cut"}, "method": {"name": "r²SCAN on a slab", "program": "dft", "known_error": "In our r²SCAN tests, work functions were 0.2 eV too low on average and up to 0.7 (37 faces of 16 crystals), and five elements' mean surface energies within 21% of measurement; compounds' are untested."}, "notes": ["The surface stress is rough: in our test on one face of a metal, it went from 0.8 to 1.9 N/m with the mesh and the thickness.", "The cut leaves half of one plane on each side, and a face that ends in a whole plane can have very different values.", "The cut breaks 16.6 In–In (2.93 to 3.33 Å), 14.2 La–In (3.33 Å) and 4.7 Rh–In (2.77 Å) bonds per nm², for the two new faces together.", "The slab is bare and stoichiometric. A learned potential (PET-OMat) chose its cut and starting positions, from which r²SCAN relaxed it. A reconstruction may have been missed, and no other thickness was tried."], "values": {"surface_energy_J_per_m2": 1.01, "work_function_eV": 3.17, "tensile_surface_stress_averaged_over_directions_N_per_m": 1.5, "outer_atoms_move_out_from_slab_middle_A": {"La": -0.13}}, "structure": {"cell": {"a": 4.704, "c": 7.646}, "sites": [["La", "1a", 0, 0, 0], ["Rh", "1b", 0, 0, 0.5], ["In", "1c", 0.5, 0.5, 0], ["In", "4i", 0, 0.5, 0.3084]], "relaxed_in": "r²SCAN", "starting_structure": "a calculated one from the Materials Project", "slab": {"atoms": 56, "thickness_A": 16.0, "surface_cell": {"a": 8.98, "b": 9.41, "gamma": 90.0}}}, "ground_state": {"method": "r²SCAN", "program": "dft", "energy_above_hull_meV_per_atom": 0, "magnetic_order": "none"}, "notes_on_the_results": {"notes": ["Another cut of this face gives 1.01 J/m², as the mean of its two sides."]}, "run_times": {"this_property": ["The learned potential PET-OMat, first guess at the structure, which DFT may not use (7 atoms): 11 s on 4 vCPUs (AMD EPYC).", "The learned potential PET-OMat, screening and relaxations of candidate slabs, 4 runs (at most 112 atoms): from 26 s (1 face) to 2.5 min (13 faces) on 16 vCPUs, summing to 4.1 min.", "r²SCAN relaxation in a fixed cell, 5 runs (cell with vacuum): from 15 s (14 atoms, 64 k-points, 5 steps) to 2.1 min (56 atoms, 20 k-points, 5 steps) on 16 vCPUs (AMD EPYC), summing to 5.5 min.", "r²SCAN single point, 4 runs: from 29 s (7 atoms, 1,296 k-points) to 68 s (7 atoms, 1,428 k-points) on 4 vCPUs (AMD EPYC), summing to 3.2 min.", "r²SCAN single point, 6 runs: from 23 s (14 atoms, 672 k-points) to 2.0 min (56 atoms, 42 k-points, cell with vacuum) on 16 vCPUs (AMD EPYC), summing to 6.0 min.", "Together these used 4.4 vCPU-hours.", "These runs were for 5 cuts of its faces together."]}}